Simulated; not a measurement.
{"formula": "(H3O)PF6", "space_group": "P-1", "property": "relaxed structure and formation energy", "method": {"name": "r²SCAN+rVV10", "program": "dft", "known_error": "On molecular and organic crystals with hydrogen in our tests, none with a Hubbard U, it put 14 formation energies 0.1 eV per atom below their measured enthalpies, and made volumes 5% too small, on average. Its competing phases and elements may have used any of our builds. Put on one zero, their energies agreed within 0.13 meV per atom in nine of ten, but about one magnetic run in fifty ended in another state."}, "notes": ["A learned potential took the relaxation's first steps, and DFT finished it. No distortion of lower symmetry was looked for, except any that an order of spins or orbitals brings, so the crystal may be unstable against one.", "The hull is built from a list of measured and predicted phases of these elements, in the same method. Most of those were relaxed by a learned potential and then loosely by DFT, which in a few left the potential's cell as it was.", "The formation energy leaves out zero-point energy, which matters with so much hydrogen.", "The cohesive energy is relative to free atoms, and not to free molecules.", "A label such as H1 counts that element's sites, in the structure's order.", "Our list of phases has no other structure of this formula, so none was compared.", "In a crystal of molecules, the gap in r²SCAN+rVV10 was typically 35 to 45% narrower than by G₀W₀ in our tests."], "structure": {"cell": {"a": 4.586, "b": 6.245, "c": 7.132, "alpha": 87.69, "beta": 86.99, "gamma": 78.93}, "sites": [["H", "2i", 0.0707, 0.134, 0.1762], ["H", "2i", 0.1105, 0.3752, 0.2369], ["H", "2i", 0.0965, 0.761, 0.6312], ["P", "2i", 0.4714, 0.7642, 0.2566], ["O", "2i", 0.0257, 0.7297, 0.7611], ["F", "2i", 0.2426, 0.8939, 0.1022], ["F", "2i", 0.1977, 0.8222, 0.4156], ["F", "2i", 0.3555, 0.5408, 0.2161], ["F", "2i", 0.3172, 0.361, 0.5865], ["F", "2i", 0.274, 0.2925, 0.9039], ["F", "2i", 0.4289, 0.0101, 0.7048]], "relaxed_in": "r²SCAN+rVV10", "before_relaxation": {"source": "a guess, made by putting other elements into another crystal's structure, and relaxing or resizing it with learned potentials", "space_group": "P-1", "cell": {"a": 4.815, "b": 6.334, "c": 7.532, "alpha": 86.46, "beta": 83.97, "gamma": 80.63}, "sites": [["H", "2i", 0.0589, 0.1331, 0.1864], ["H", "2i", 0.0963, 0.3763, 0.2305], ["H", "2i", 0.1205, 0.75, 0.641], ["P", "2i", 0.4448, 0.7667, 0.2554], ["O", "2i", 0.0361, 0.728, 0.7649], ["F", "2i", 0.201, 0.8964, 0.1328], ["F", "2i", 0.212, 0.8111, 0.431], ["F", "2i", 0.3207, 0.5465, 0.2294], ["F", "2i", 0.3302, 0.3616, 0.6196], ["F", "2i", 0.3426, 0.2763, 0.9203], ["F", "2i", 0.4497, 0.0112, 0.7178]]}}, "values": {"formation_energy_eV_per_atom": -2.203, "energy_above_hull_meV_per_atom": 0, "cohesive_energy_eV_per_atom": 3.9, "band_gap_eV": 8.17, "gap_is_direct": false, "least_direct_gap_eV": 8.2, "density_g_per_cm3": 2.72, "volume_Å3_per_atom": 9.1, "magnetic_order": "none", "dimensions_of_bonding": 0, "is_polar": false, "nearest_neighbours_Å": {"H–O": 0.99, "P–F": 1.59, "H–F": 1.63}, "neighbours": {"H1, H2 and H3": "1 O at 0.99 Å, facing 1 F at 1.63 to 1.66 Å (O–H···F 172 to 177°)", "P": "6 F at 1.59 to 1.64 Å", "O": "3 H at 0.99 Å", "F1, F3, F4, F5 and F6": "1 P at 1.59 to 1.64 Å", "F2": "1 H at 1.63 Å (bonded to another atom) and 1 P at 1.64 Å"}, "lowest_mixture_of_other_formulas": [{"formula": "(H5O2)(PF6)", "space_group": "P-1", "share_of_atoms": 0.636, "formation_energy_eV_per_atom": -1.972, "structure_is_by_analogy": true}, {"formula": "PF5", "space_group": "P6_3/mmc", "share_of_atoms": 0.273, "formation_energy_eV_per_atom": -2.827, "structure_is_from": "the Materials Project"}, {"formula": "HF", "space_group": "Cmc2_1", "share_of_atoms": 0.091, "formation_energy_eV_per_atom": -1.678, "structure_is_from": "our own calculations"}], "energy_above_that_mixture_meV_per_atom": -24}, "notes_on_the_results": {"notes": ["The strongest bonds, judged by their lengths, form separate PF₆ and H₃O groups, and the shortest contact between those is H–F at 1.63 Å. Between atoms other than H it is O–F at 2.62 Å.", "The formation energy is relative to H₂ molecules, black P (measured enthalpies usually start from red P or else from white P, which lies higher), O₂ molecules and F₂ molecules.", "No moments survive from a start with parallel spins.", "The band gap is indirect, from the zone-boundary point k = (0, 0.5, 0.5) to Γ. The least direct gap lies at Γ. Here k is in the reciprocal axes of the conventional cell."]}, "run_times": {"relaxation_and_ground_state": ["The learned potential PET-MAD, first guess at the structure, which DFT may not use (22 atoms): 10 s on 4 vCPUs (AMD EPYC).", "r²SCAN+rVV10 single point (22 atoms, 48 k-points, spin-polarised): 11 s on 16 vCPUs (Intel Xeon).", "r²SCAN+rVV10 relaxation, 2 runs (22 atoms): 12 s (48 k-points, 11 steps) and 14 s (192 k-points, 2 steps) on 16 vCPUs (Intel Xeon).", "r²SCAN+rVV10 single point with band energies, 2 runs (22 atoms, 48 k-points): 6 s (bands at 30 k-points) and 10 s (bands at 185 k-points) on 16 vCPUs (Intel Xeon).", "Together these used 15 vCPU-minutes."]}}